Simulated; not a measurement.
{"reaction": "RhI2 → RhI + I", "what": "Loss of I from rhodium diiodide as a radical, in the gas", "about": "Each species is calculated as one uncharged molecule in vacuum, in its lowest form found, whatever its form in a real solid, liquid or vapour. Molecules are chosen to fill series, and some have never been made.", "series": ["Loss of I from MI2 as a radical, in the gas", "Loss of X from RhX2 as a radical, in the gas", "Loss of I from RhIₙ as a radical, in the gas"], "method": {"program": "Our DFT code, in Gaussian basis sets, with all electrons and scalar relativity (X2C).", "structures": "Shapes, conformers and spins were searched with the learned potential OrbMol-v2. The lowest few of each spin were then relaxed in PBE0-D3(BJ), which also gave the harmonic vibrations. That used x2c-TZVPPall on C and H, and the energies' basis on other atoms.", "energies": "Single points on those structures, each with a search for lower electronic states, in x2c-TZVPPall (quadruple zeta from K on) with added diffuse functions, and with no counterpoise correction. Open shells are unrestricted, and so is a singlet where that lowers it. Each species has the spin that is lowest in ωB97M-V, which is the main method. ωB97M(2) is a double hybrid. Its second-order term can fail badly for a partly filled d shell, above all in the first row.", "CCSD(T)": "On restricted Hartree–Fock orbitals, in x2c-TZVPPall, plus MP2's change on going to x2c-QZVPPall with added diffuse functions. Hf to Hg instead have cc-pwCVTZ-PP and cc-pwCVQZ-PP, with core potentials. The valence is correlated, with any shells just under it, and the rest is frozen. It isn't extrapolated to a complete basis. Where CCSD(T)'s reference wasn't Hartree–Fock's lowest determinant, both runs of MP2 kept that reference, by maximum overlap. ", "ωB97M-V in PySCF": "A repeat in a second code, PySCF, on the same structures, in def2-TZVPPD, which has core potentials beyond Kr and otherwise no relativity.", "thermal_terms": "An ideal gas at 1 bar, of rigid rotors with PBE0-D3(BJ)'s unscaled harmonic vibrations. The entropy of modes under about 100 cm⁻¹ is damped by Grimme's formula. Only one conformer counts, so entropies and free energies of floppy molecules are rough. All the methods share these terms, and the spin–orbit shift.", "charges_and_bond_orders": "Intrinsic charges and spin populations come from our DFT code's own form of intrinsic atomic orbitals, and bond orders are Wiberg–Mayer indices in similar orbitals.", "spin_orbit_coupling": "Its shift is that of self-consistent two-component PBE0, in a triple-zeta basis with spin–orbit core potentials on heavy atoms. A light degenerate radical has its first-order lowering instead, and a free F, Cl or Br atom has its hydride's shift plus that lowering (an atom's from our DFT code's built-in PBE atom)."}, "check_against_measurements": "This reaction counts as unchecked, as the check had too few cases like it. On 30 measured transition metals' bond enthalpies (nearly all to F, Cl or methyl, and none of them to Zr or Hf), ωB97M-V is off by a mean of 18 kJ/mol (4.8%), and passes the marks that were set beforehand.", "check_of_the_search": "Of 139 random reactions that were searched again, with 2.5 times the effort and other random starts, 0 of 263 species and 2 of 32 saddles came out over 4 kJ/mol lower. The largest fall in a barrier was 41 kJ/mol (13%). The reaction enthalpies moved by a mean of 0.1 kJ/mol (0.04%). That leaves out 1 whose repeat hadn't ended.", "doubts": ["RhI has a degenerate ground state, whose spin–orbit lowering (about 14 kJ/mol to first order) is treated only roughly, and may be missed in part or wholly. Every method shares that error.", "Some of these results are doubtful; see the notes after them."], "products_less_reactants": {"enthalpy_at_298_K_kJ_per_mol": {"ωB97M-V": 163.4, "PBE0-D3(BJ)": 198.4, "r²SCAN-D4": 226.0, "ωB97M(2)": 193.9, "CCSD(T)": 190.3, "ωB97M-V in PySCF": 159.1}, "agreement": "The 6 values agree on its sign. They span 67 kJ/mol, or 41% of ωB97M-V's.", "its_parts_kJ_per_mol": {"ωB97M-V electronic energy": 189.5, "spin–orbit shift": -24.6, "PBE0-D3(BJ) zero-point energy": -1.6, "heating to 298 K": 0.2}, "PBE0-D3(BJ)_entropy_at_298_K_J_per_mol_K": 120, "ωB97M-V_Gibbs_energy_at_1_bar_kJ_per_mol": {"298 K": 128, "500 K": 101, "700 K": 74}, "D3(BJ)_dispersion's_part_of_PBE0's_value_kJ_per_mol": 5.6}, "the_broken_bond_in_PBE0-D3(BJ)": {"ligand": "I", "distances_Å": {"Rh–I": 2.517}, "bond_order": 0.94, "relaxed_force_constant_N_per_m": 172, "ligand's_intrinsic_charge_e": -0.31, "ligand's_Bader_charge_e": -0.28, "electronic_energy_to_part_the_unrelaxed_fragments_kJ_per_mol": 225, "their_relaxation_afterwards_kJ_per_mol": {"the rest": -1, "the ligand": 0}}, "ceilings_on_the_rate": {"method": "A rough ceiling, as no path was searched: the equilibrium constant, times the rate at which the two products would rejoin if every collision of hard spheres 5 Å across did so, and at most kT/h. A barrier to rejoining, a change of spin or the need to line up makes the real rate lower, perhaps by powers of ten. It's the forward rate alone, in the high-pressure limit, so a small molecule at a reactor's pressure can be far slower, and a surface far faster. The rates aren't checked against measurements, and an error of 10 kJ/mol changes one 8-fold at 300 °C. The methods share their entropies, whose error can be tenfold too, and isn't in the spread.", "200 °C": {"log10_of_the_rate_per_s": {"ωB97M-V": -1.9, "PBE0-D3(BJ)": -5.8, "r²SCAN-D4": -8.9, "ωB97M(2)": -5.3, "CCSD(T)": -4.9}, "spread_across_methods_in_powers_of_ten": 6.9, "in_ωB97M-V": {"set_by": "the products' parting", "ΔH_kJ_per_mol": 163, "log10_of_the_prefactor_of_exp(−ΔH/RT)_per_s": 16.1}}, "300 °C": {"log10_of_the_rate_per_s": {"ωB97M-V": 1.2, "PBE0-D3(BJ)": -1.9, "r²SCAN-D4": -4.5, "ωB97M(2)": -1.5, "CCSD(T)": -1.2}, "spread_across_methods_in_powers_of_ten": 5.7, "in_ωB97M-V": {"set_by": "the products' parting", "ΔH_kJ_per_mol": 163, "log10_of_the_prefactor_of_exp(−ΔH/RT)_per_s": 16.1}}, "400 °C": {"log10_of_the_rate_per_s": {"ωB97M-V": 3.5, "PBE0-D3(BJ)": 0.8, "r²SCAN-D4": -1.4, "ωB97M(2)": 1.1, "CCSD(T)": 1.4}, "spread_across_methods_in_powers_of_ten": 4.9, "in_ωB97M-V": {"set_by": "the products' parting", "ΔH_kJ_per_mol": 163, "log10_of_the_prefactor_of_exp(−ΔH/RT)_per_s": 16.2}}}, "species": [{"species": "RhI2", "name": "rhodium diiodide", "formula": "I2Rh", "spin": "quartet", "⟨S²⟩_in_ωB97M-V": 3.762, "spins_tried": ["doublet", "quartet"], "electronic_energies_of_other_low_spins_over_this_one_kJ_per_mol": {"doublet": {"ωB97M-V": 3.5, "PBE0-D3(BJ)": 13.6, "r²SCAN-D4": 20.5, "ωB97M(2)": 3.9}}, "starts_relaxed": {"by the learned potential": 18, "by DFT, until clearly higher": 6}, "in_PBE0-D3(BJ)": {"bonds_to_the_centre": [{"ligand": "I", "count": 2, "distances_Å": {"Rh–I": 2.516}, "bond_order": 0.94, "relaxed_force_constant_N_per_m": 172, "ligand's_intrinsic_charge_e": -0.31}], "angles_degrees": {"I–Rh–I": [180]}, "centre's_charge_e": {"intrinsic": 0.63, "Bader": 0.57}, "centre's_intrinsic_spin_population": 2.29, "dipole_moment_D": 0.0, "highest_filled_level_eV": -7.59, "orbital_gap_eV": 2.91, "zero_point_energy_kJ_per_mol": 2.9, "entropy_at_298_K_J_per_mol_K": 330, "strongest_harmonic_infrared_bands_[cm⁻¹,km/mol]": [[276, 74]], "atoms_Å": "Rh 0.000 0.000 0.000; I 2.375 -0.140 0.820; I -2.376 0.140 -0.818"}}, {"species": "RhI", "name": "rhodium monoiodide", "formula": "IRh", "spin": "triplet", "⟨S²⟩_in_ωB97M-V": 2.003, "spins_tried": ["singlet", "triplet", "quintet"], "electronic_energies_of_other_low_spins_over_this_one_kJ_per_mol": {"broken-symmetry singlet (a mixture of spins, with ⟨S²⟩ = 0.92 in ωB97M-V)": {"ωB97M-V": 29.0, "PBE0-D3(BJ)": 31.9, "r²SCAN-D4": 38.7, "ωB97M(2)": 30.9}}, "starts_relaxed": {"by the learned potential": 26, "by DFT, until clearly higher": 3}, "in_PBE0-D3(BJ)": {"bonds_to_the_centre": [{"ligand": "I", "count": 1, "distances_Å": {"Rh–I": 2.549}, "bond_order": 0.87, "relaxed_force_constant_N_per_m": 155, "ligand's_intrinsic_charge_e": -0.44}], "centre's_charge_e": {"intrinsic": 0.44, "Bader": 0.39}, "centre's_intrinsic_spin_population": 1.96, "dipole_moment_D": 4.78, "highest_filled_level_eV": -6.39, "orbital_gap_eV": 2.98, "zero_point_energy_kJ_per_mol": 1.3, "entropy_at_298_K_J_per_mol_K": 269, "strongest_harmonic_infrared_bands_[cm⁻¹,km/mol]": [[215, 7]], "atoms_Å": "Rh 0.000 0.000 0.000; I -1.519 -1.978 -0.529"}}, {"species": "I", "name": "iodine atom", "formula": "I", "smiles": "[I]", "spin": "doublet", "⟨S²⟩_in_ωB97M-V": 0.753}], "notes_on_the_results": {"doubts": ["ωB97M-V's reaction energy is 27 kJ/mol below CCSD(T)'s 216 (both electronic), so the main value is unsure.", "In ωB97M-V the doublet of RhI2 is only 4 kJ/mol higher, which is too little to be sure of its spin.", "CCSD(T) is unsure for RhI2, whose T1 diagnostic is 0.044.", "Our DFT code warned of RhI2 in CCSD(T) (reference not lowest), so that method's value is less sure.", "Our DFT code warned of RhI in r²SCAN-D4 (unstable start), so that method's value is less sure."]}, "run_times": ["search over shapes, conformers and spins, with the learned potential OrbMol-v2, 2 runs (2 to 3 atoms): 13 to 15 s each on 4 vCPUs (AMD EPYC).", "PBE0-D3(BJ) relaxations and vibrations, in our DFT code, 3 runs (1 to 3 atoms): 6 to 4,174 s each on 4 vCPUs (AMD EPYC).", "single points in four functionals, with PBE0's charges and bond orders, in our DFT code, 5 runs (1 to 3 atoms): 7 to 1,032 s each on 4 vCPUs (AMD EPYC).", "PBE0 single points without and with spin–orbit coupling, in our DFT code, 3 runs (1 to 3 atoms): 4 to 136 s each on 4 vCPUs (AMD EPYC).", "CCSD(T) in a triple-zeta basis, and MP2 in a quadruple-zeta one, in our DFT code, 3 runs (2 to 3 atoms): 83 to 690 s each on 8 vCPUs (AMD EPYC).", "CCSD(T) in a triple-zeta basis, and MP2 in a quadruple-zeta one, in our DFT code (1 atoms): 5 s on 4 vCPUs (AMD EPYC).", "PBE0-D3(BJ) single points of the two unrelaxed fragments, in our DFT code (2 atoms): 28 s on 4 vCPUs (AMD EPYC)."]}